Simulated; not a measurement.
{"property": "hyperfine couplings of a paramagnetic defect, as ESR and ENDOR would see them", "host": "diamond", "formula": "C", "defect": "Ge on a site of C next to a vacancy of C", "symbol": "Ge_C–v_C", "charge": 0, "spin_S": "1", "method": "Every coupling is calculated by DFT, and not measured, in the plane-wave PAW program VASP 6.6.1 (a patched build), with the tensors as in Szász, Hornos, Marsman and Gali (Phys. Rev. B 88, 075202). Each is under its method's name: the screened hybrid HSE06; DD-PBE0, an unscreened hybrid with a share of 1/ε∞ = 0.173 of exact exchange (with ε∞ from r²SCAN in our DFT code); the meta-GGA r²SCAN; or the GGA PBEsol. With less exact exchange a trapped carrier tends to spread further. The cell has 216 sites, on r²SCAN's lattice from our DFT code, with the Γ point alone, a cutoff of 400 eV and the PAW files C and Ge_d_GW. The starting structure and the spin came from an earlier search over sites, shapes and spins, in r²SCAN and HSE06 in our DFT code. HSE06 relaxed it at that spin, aiming at forces under 0.05 eV/Å. Each method was then made self-consistent at that one structure and spin, from HSE06's orbitals. The contact term includes VASP's perturbative term for the core's polarisation at C, which VASP finds with a GGA's potential in every method. It leaves out the frozen core's polarisation at Ge. The calculation is scalar-relativistic, with no spin–orbit coupling, and so has no g shift and no orbital term. It has no vibrations either. Nuclear spins, moments and abundances are from EasySpin's table, after Stone (IAEA INDC(NDS)-0658 and 0650).", "lab_check": "For nuclei other than transition-metal guests' own, the method passed its check against 73 measured couplings of 45 centres: HSE06's median error in a coupling's size was 7%, with 65 within 30%. DD-PBE0's was 7%, r²SCAN's 10% and PBEsol's 19%. HSE06's median error in 16 measured quadrupole couplings' sizes was 8%, and 58 of 71 centres had the point group of their source's model. Signs weren't checked, and many of the measured values were read from abstracts or from others' tables. Another 8 measured centres have no finished calculation.", "known_error": "In tests in HSE06 on a few centres, the largest coupling of the atom with the most spin changed by up to 7% in a cell twice as large (5 centres, in SiC, AlN, Si₃N₄ and HfO₂), by up to 3% with a higher cutoff and finer grids (9 centres), and by under 1% when relaxed further (10). In the first two of those tests, weaker couplings changed by up to 11% and 6%. All of those were at the Γ point. For five more centres in smaller cells of InGaZnO₄, In₂O₃ and ZnO, three of them at a mean-value point, the higher cutoff and finer grids changed none by over 4%. In narrower gaps the spin reaches further, and the errors are larger: for Se⁺ in Si, in PBEsol, 512 sites on a mesh changed the nearest Si's coupling by about 20%, and a weaker one by over a factor of two. Each PAW file was tested on a few small radicals or free ions, against all-electron X2C in PySCF in the same functional, with the coupling's operator by our own code. Each isotope below has VASP's error in a for the worst test with s-like spin, and for the worst with pure p or d spin, whose a comes from polarisation alone, where there was such a test. Those errors are percentages of the all-electron HSE06 value, and a positive one lies on the side away from zero. With p or d spin, much of r²SCAN's and PBEsol's difference from HSE06 in a is this error in the core's treatment, so b and the atoms' spins compare the functionals more fairly. The field gradients weren't tested in that way. Quadrupole couplings of B, Zn, Ga, Ge and In may be somewhat off. Searching 61 defects again, with three times the random moves, found a lower state at 7 of their 183 stable charges (4%).", "definitions": "Couplings are for H = S·A·I, with the state's whole spin S, and include the sign of the isotope's magnetic moment. The isotropic part a is the contact term. The axial part b is half of the dipolar principal value of largest size, so an axial tensor has a + 2b along its axis and a − b across it. At g = 2, 28.0 MHz splits a line by 1 mT. Vzz is the electric field gradient's principal value of largest size, and η is |Vxx − Vyy|/|Vzz|. In the methods other than HSE06, b and Vzz are from the principal values whose axes lie nearest to HSE06's. An atom's spin is the net spin, in electrons, of all the space that is nearer to it than to any other atom, so a vacancy's is shared among its neighbours. The parts by angular momentum are those within its PAW sphere, which misses much of a diffuse orbital and can take in some of a neighbour's. Places are in Å from the defect's middle. They and the axes are in the Cartesian frame of the primitive cell below. A small v is a vacancy.", "structure_in_HSE06": {"in_words": "One Ge lies about midway between a 4-fold site of C and a 4-fold site of C, both empty, with 6 C at 2.02 to 2.03 Å.", "atoms_as_element_x_y_z_spin": ["Ge 0.00 0.00 0.00 -0.02", "C -0.57 1.37 -1.37 0.24", "C 1.37 1.37 0.57 0.24", "C 1.37 -0.57 -1.37 0.24", "C -1.37 -1.37 -0.57 0.24", "C -1.37 0.57 1.37 0.24", "C 0.57 -1.37 1.37 0.24"]}, "spin_on_all_atoms_by_element": {"HSE06": {"C": 2.02, "Ge": -0.02}, "DD-PBE0": {"C": 2.01, "Ge": -0.01}, "r²SCAN": {"C": 2.02, "Ge": -0.02}, "PBEsol": {"C": 1.97, "Ge": 0.03}}, "isotopes": {"⁷³Ge": {"I": "9/2", "γ/2π_MHz/T": -1.49, "Q_barn": -0.19, "natural_abundance_percent": 7.73, "tests_on_radicals": {"with s-like spin": {"all_electron_a_in_HSE06_MHz": -209, "VASP's_error_percent": {"HSE06": -3, "r²SCAN": -4, "PBEsol": 0}}, "with pure p spin": {"all_electron_a_in_HSE06_MHz": -60.2, "VASP's_error_percent": {"HSE06": -12, "r²SCAN": -18, "PBEsol": 1}}, "VASP's_error_in_b_in_HSE06_percent": -1}}, "¹³C": {"I": "1/2", "γ/2π_MHz/T": 10.708, "natural_abundance_percent": 1.07, "tests_on_radicals": {"with s-like spin": {"all_electron_a_in_HSE06_MHz": 288, "VASP's_error_percent": {"HSE06": 1, "r²SCAN": 9, "PBEsol": 5}}, "with pure p spin": {"all_electron_a_in_HSE06_MHz": 83.2, "VASP's_error_percent": {"HSE06": 5, "r²SCAN": 40, "PBEsol": 19}}, "VASP's_error_in_b_in_HSE06_percent": 3}}}, "about_the_shells": "No symmetry was imposed on the runs. The approximate point group has those of the crystal's operations that keep the nearby atoms within 0.07 Å (0.2 Å in a flexible network, if its bonds match), and the main spins and their couplings within 15%, in HSE06 or on a mesh if one was run. Spins and tensors are averaged over it, since the supercell and its k-point often have less symmetry than the defect. Where they split like nuclei by more than that, the group found is too low. A shell is the nuclei of one element that lie about as far from the defect's middle and whose principal values match within about 5% of the largest, by symmetry or by chance. Its values are their mean, and its place, neighbours and axis are those of one of them. Only the defect's own atoms, those with the most spin and the most strongly coupled are given, and none that lies nearly as close to the defect's image in the next cell. The values are for one frozen structure, whose spin can be gathered on fewer atoms than ESR finds. A real centre that hops or tunnels between like distortions shows their average, and one on another of the host's sites may differ.", "approximate_point_group": "D3d", "shells": [{"nucleus": "⁷³Ge", "count": 1, "role": "the defect's own", "place_Å": "0.00 0.00 0.00", "from_the_nearest_atom_with_the_most_spin_Å": 2.02, "neighbours": "6 C at 2.02 to 2.03 Å", "spin_on_each_atom": {"HSE06": -0.023, "DD-PBE0": -0.009, "r²SCAN": -0.02, "PBEsol": 0.03}, "spin_in_its_sphere_in_HSE06": {"s": -0.034, "p": -0.086, "d": 0.104}, "isotropic_a_MHz": {"HSE06": 58.0, "DD-PBE0": 49.4, "r²SCAN": 49.6, "PBEsol": 26.6}, "axial_b_MHz": {"HSE06": -0.95, "DD-PBE0": -0.85, "r²SCAN": -0.72, "PBEsol": -0.57}, "principal_values_in_HSE06_MHz": [58.9, 58.9, 56.1], "axis_of_b_in_HSE06": "0.58 0.58 -0.58", "quadrupole_coupling_eQVzz/h_MHz": {"HSE06": -14.2, "DD-PBE0": -14.3, "r²SCAN": -12.9, "PBEsol": -15.3}, "η_in_HSE06": 0.0}, {"nucleus": "¹³C", "count": 6, "role": "the one with the most spin in HSE06", "place_Å": "-1.37 -1.37 -0.57", "neighbours": "3 C at 1.51 to 1.53 Å and 1 Ge at 2.02 Å", "spin_on_each_atom": {"HSE06": 0.241, "DD-PBE0": 0.233, "r²SCAN": 0.227, "PBEsol": 0.206}, "spin_in_its_sphere_in_HSE06": {"s": 0.017, "p": 0.154}, "isotropic_a_MHz": {"HSE06": 46.1, "DD-PBE0": 42.9, "r²SCAN": 47.9, "PBEsol": 34.8}, "core's_part_of_a_in_HSE06_MHz": -15.9, "axial_b_MHz": {"HSE06": 14.0, "DD-PBE0": 13.6, "r²SCAN": 13.5, "PBEsol": 11.8}, "principal_values_in_HSE06_MHz": [74.1, 32.1, 32.0], "axis_of_b_in_HSE06": "0.57 0.57 0.59"}, {"nucleus": "¹³C", "count": 6, "place_Å": "-0.46 3.11 -3.11", "from_the_nearest_atom_with_the_most_spin_Å": 2.46, "neighbours": "4 C at 1.54 to 1.56 Å", "spin_on_each_atom": {"HSE06": 0.016, "DD-PBE0": 0.016, "r²SCAN": 0.017, "PBEsol": 0.015}, "spin_in_its_sphere_in_HSE06": {"s": 0.002, "p": 0.011}, "isotropic_a_MHz": {"HSE06": 5.09, "DD-PBE0": 4.87, "r²SCAN": 5.77, "PBEsol": 4.31}, "core's_part_of_a_in_HSE06_MHz": -1.13, "axial_b_MHz": {"HSE06": 1.17, "DD-PBE0": 1.16, "r²SCAN": 1.23, "PBEsol": 1.11}, "principal_values_in_HSE06_MHz": [7.42, 3.94, 3.91], "axis_of_b_in_HSE06": "0.48 -0.62 0.62"}, {"nucleus": "¹³C", "count": 12, "place_Å": "-2.25 1.34 -3.14", "from_the_nearest_atom_with_the_most_spin_Å": 2.44, "neighbours": "4 C at 1.53 to 1.55 Å", "spin_on_each_atom": {"HSE06": 0.017, "DD-PBE0": 0.017, "r²SCAN": 0.018, "PBEsol": 0.017}, "spin_in_its_sphere_in_HSE06": {"s": 0.002, "p": 0.012}, "isotropic_a_MHz": {"HSE06": 4.7, "DD-PBE0": 4.49, "r²SCAN": 5.27, "PBEsol": 3.91}, "core's_part_of_a_in_HSE06_MHz": -1.25, "axial_b_MHz": {"HSE06": 1.29, "DD-PBE0": 1.29, "r²SCAN": 1.37, "PBEsol": 1.25}, "principal_values_in_HSE06_MHz": [7.28, 3.45, 3.37], "axis_of_b_in_HSE06": "0.61 -0.48 0.63"}, {"nucleus": "¹³C", "count": 6, "place_Å": "0.42 2.20 -2.20", "from_the_nearest_atom_with_the_most_spin_Å": 1.53, "neighbours": "4 C at 1.53 to 1.56 Å", "spin_on_each_atom": {"HSE06": -0.002, "DD-PBE0": -0.001, "r²SCAN": -0.002, "PBEsol": 0.002}, "spin_in_its_sphere_in_HSE06": {"s": -0.001, "p": -0.004}, "isotropic_a_MHz": {"HSE06": -4.49, "DD-PBE0": -4.08, "r²SCAN": -4.44, "PBEsol": -3.13}, "core's_part_of_a_in_HSE06_MHz": 0.31, "axial_b_MHz": {"HSE06": 0.45, "DD-PBE0": 0.46, "r²SCAN": 0.45, "PBEsol": 0.47}, "principal_values_in_HSE06_MHz": [-5.0, -4.89, -3.58], "axis_of_b_in_HSE06": "0.24 -0.69 0.69"}, {"nucleus": "¹³C", "count": 12, "place_Å": "-1.38 0.45 -2.26", "from_the_nearest_atom_with_the_most_spin_Å": 1.51, "neighbours": "4 C at 1.51 to 1.56 Å", "spin_on_each_atom": {"HSE06": 0.006, "DD-PBE0": 0.007, "r²SCAN": 0.006, "PBEsol": 0.01}, "spin_in_its_sphere_in_HSE06": {"s": -0.001, "p": 0.003}, "isotropic_a_MHz": {"HSE06": -3.73, "DD-PBE0": -3.27, "r²SCAN": -3.3, "PBEsol": -2.15}, "core's_part_of_a_in_HSE06_MHz": -0.42, "axial_b_MHz": {"HSE06": 0.81, "DD-PBE0": 0.82, "r²SCAN": 0.86, "PBEsol": 0.83}, "principal_values_in_HSE06_MHz": [-4.94, -4.13, -2.11], "axis_of_b_in_HSE06": "0.82 0.12 0.56"}], "zero_field_splitting": {"about": "It's for H = D(Sz² − S(S+1)/3) + E(Sx² − Sy²), and has only the electrons' magnetic dipole interaction, in one spin-polarised determinant. That leaves out spin–orbit coupling, which matters beside heavier atoms, or where two spins share one atom or a diatomic. It isn't corrected for spin contamination, which can change it by tens of per cent. A D or an E under about 150 MHz can be wholly the supercell's, and where E is near D/3, D's sign means little. Unless symmetry makes it zero, a small E beside a large D is rough, and is given only as a bound. It missed its check against 8 measured centres in diamond, SiC and h-BN: HSE06's median error in D's size was 42%, with 6 too large, and PBEsol's was 23%.", "D_MHz": {"HSE06": 1213, "DD-PBE0": 1092, "r²SCAN": 1109, "PBEsol": 813}, "size_of_E_MHz": {"HSE06": 0, "DD-PBE0": 0, "r²SCAN": 0, "PBEsol": 0}, "axis_in_HSE06": "0.58 0.58 -0.58"}, "agreement_between_methods": {"about": "Each is against HSE06. The overlap is 1 − Σ|s − s′|/Σ(|s| + |s′|) over all atoms, and is 1 where their spins are the same. The counts and the mean are over the shells above that have a principal value of 5 MHz or more in HSE06, and the mean is of the changes' sizes, in the principal value whose axis lies nearest to that of HSE06's largest.", "DD-PBE0": {"overlap_of_the_atoms'_spins": 0.98, "shells_with_the_same_sign_of_a": "4 of 4", "same_strongest_shell": true, "mean_change_in_the_largest_principal_value_percent": 7}, "r²SCAN": {"overlap_of_the_atoms'_spins": 0.96, "shells_with_the_same_sign_of_a": "4 of 4", "same_strongest_shell": true, "mean_change_in_the_largest_principal_value_percent": 9}, "PBEsol": {"overlap_of_the_atoms'_spins": 0.9, "shells_with_the_same_sign_of_a": "4 of 4", "same_strongest_shell": true, "mean_change_in_the_largest_principal_value_percent": 25}}, "host_crystal": {"space_group": "Fd-3m", "primitive_cell_Å": ["0.0000 1.7799 -1.7799", "-1.7799 -1.7799 0.0000", "0.0000 1.7799 1.7799"], "supercell_matrix": [[-3, 0, 3], [-3, 0, -3], [-3, -6, -3]], "nearest_image_Å": 10.7}, "run_times": ["a rough start in PBEsol or PBEsol+U, an HSE06 relaxation, and the couplings in HSE06 and then in the three other methods, in VASP (215 atoms): 2,376 s on 16 vCPUs (AMD EPYC)."]}